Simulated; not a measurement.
{"property": "migration barrier of a dopant or an impurity", "host": "SiC", "host_structure": "4H", "guest": "Co", "defect": "interstitial Co", "charge": 0, "unpaired_electrons": 1, "choice_of_charge": "A rough first look in r²SCAN tried the charges +3, +2, +1 and 0. This one was taken as the lowest of those over part of the gap. It needn't be the stable one at a given Fermi level.", "definition": "The highest point of the lowest path that was found on which the guest can travel without end in at least one direction, counted from the defect's lowest form (a form is a relaxed local minimum), at a fixed charge and spin. As for diffusion in equilibrium, the path needn't pass through that form, though a guest that starts there has to get out of it first. The guest may take a host atom's site while that atom stays beside it (within 3.3 Å for the lowest form, unless the path has a lower one, and about 4.7 Å on the way, or 0.3 Å more in the larger cell). It leaves out the energy to form the defect, and any trapping at others.", "method": "Plane-wave PAW DFT in our DFT code, on the host's r²SCAN lattice, with the supercell fixed and all atoms free. Forms were relaxed from many starts and joined by climbing-image elastic bands, in r²SCAN at 420 eV, in 96 sites with one mean-value k-point. The search then went on from its low forms and hops in 400 sites with one mean-value k-point. In all it took 168 relaxations and 107 bands in r²SCAN. r²SCAN's barrier is from single points on the deciding structures, at 520 eV with 2×2×2 k-points. HSE06's adds to each of those the change from r²SCAN to HSE06 in the 96-site cell, where both relaxed the forms and the bands. HSE06 had no search of its own. The number of unpaired electrons was held, and a path on which it changes could be lower. There is no zero-point, thermal, spin–orbit or added dispersion term.", "known_errors": "Against measured barriers of interstitials, r²SCAN missed 13 in covalent semiconductors, mostly silicon, by 0.11 eV on average (at worst 0.75 too low); 5 of H, Li and He in TiO₂, SnO₂ and In₂O₃ by 0.42 eV on average (at worst 1.15 too low); and 10 loosely measured ones, most in nitrides, by 0.43 eV on average (at worst 1.15 too low). HSE06 did about as well. None was of a halogen or in HfO₂, ZrO₂ or Al₂O₃, and a measured barrier can include trapping or be along a harder direction. The search can miss a lower form or path. A second one, with other random starts and twice the effort, moved 3 of 97 barriers by over 0.1 eV. VASP, on the same structures, came within 0.02 eV of 18 r²SCAN barriers of closed-shell defects in hosts with a gap, on average, and 0.11 at worst.", "migration_barrier_eV": {"r2SCAN": 1.86, "HSE06": 1.77}, "r2SCAN_barrier_is_for_travel": "within the (0 0 1) plane", "directions": {"about": "These are r²SCAN's as relaxed, and those by extent count from form A. Directions and planes are in the conventional cell, and stand for their equivalents, which together may span more dimensions than one path does. All but the lowest had a lighter search, and so are upper bounds.", "r2SCAN_barriers_by_extent_of_travel_eV": {"within the (0 0 1) plane": 1.87, "in all three dimensions": 2.54}}, "path": {"about": "Structures and energies here are r²SCAN's as relaxed, before the final single points, and energies count from form A. A letter stands for all of a form's copies by symmetry, and a hop may be taken either way. Up to five of the lowest forms are listed, with those on the path. Other atoms than those named may lie well off their sites.", "forms": {"A": {"r2SCAN_energy_eV": 0.0, "is": "Co between the sites. Nearest to the guest are 4 C at 1.92 to 2.05 Å and 6 Si at 2.19 to 2.34 Å."}, "B": {"r2SCAN_energy_eV": 0.44, "is": "Co between the sites. Nearest to the guest are 3 C at 1.85 to 1.95 Å and 3 Si at 2.12 to 2.18 Å."}, "C": {"r2SCAN_energy_eV": 1.25, "is": "Co between the sites. Nearest to the guest are 1 C at 1.78 Å, 4 Si at 2.00 to 2.16 Å and 3 C at 2.07 to 2.18 Å."}, "D": {"r2SCAN_energy_eV": 1.72, "is": "Co between the sites. Nearest to the guest are 4 Si at 2.06 to 2.07 Å and 6 C at 2.20 to 2.23 Å."}}, "hops": [{"hop": 1, "between": ["B", "C"], "largest_moves": "Co by 2.0 Å", "r2SCAN_energies_along_it_eV": [0.43, 0.64, 1.34, 1.87, 1.34, 1.26], "is_the_highest": true, "its_moments_or_occupations_change_on_the_way": true}], "a_sequence_of_hops_that_repeats": [1, 1], "at_the_highest_saddle": "Nearest to the guest are 3 C at 1.91 to 1.99 Å and 3 Si at 1.98 to 2.13 Å.", "r2SCAN_top_of_the_lowest_path_found_that_passes_through_A_as_relaxed_eV": 2.46}, "r2SCAN_as_relaxed_by_sites_in_the_supercell_eV": {"96": 1.89, "400": 1.87, "96, for the larger cell's form and saddle": 1.89}, "structures": {"about": "The cells are the host's r²SCAN ones. The atoms are those within 4.5 Å of the guest, in Å from it, as r²SCAN relaxed them. The saddle needn't lie beside the lowest form.", "space_group": "P6_3mc (186)", "conventional_cell_ang": [[3.078, 0.0, 0.0], [-1.539, 2.665, 0.0], [0.0, 0.0, 10.077]], "supercell_ang": [[15.388, 0.0, 0.0], [-7.694, 13.326, 0.0], [0.0, 0.0, 20.153]], "lowest_form": ["Co 0.00 0.00 0.00", "C 0.07 -1.85 0.52", "C -1.62 0.99 0.57", "C 1.66 0.96 0.55", "C 0.04 0.02 -2.05", "Si -1.60 -0.84 1.23", "Si 0.01 1.86 1.22", "Si 1.64 -0.87 1.24", "Si -1.56 0.95 -1.38", "Si 0.03 -1.81 -1.41", "Si 1.62 0.95 -1.39", "C -1.52 -0.86 3.09", "C -3.07 -1.75 0.54", "C 1.57 -0.86 3.10", "C 0.03 1.82 3.09", "C 3.13 -1.76 0.54", "C 0.03 3.60 0.54", "C -1.53 -2.65 -1.99", "C -3.07 0.03 -1.98", "C 1.59 -2.65 -2.00", "C -1.52 2.71 -1.98", "C 3.12 0.03 -1.99", "C 1.57 2.72 -1.99", "Si 0.03 -3.55 1.18", "Si -3.05 -1.74 -1.35", "Si -3.09 1.84 1.19", "Si 3.12 1.83 1.18", "Si 3.11 -1.74 -1.35", "Si 0.03 3.59 -1.35", "Si 0.03 0.03 -3.89", "Si 0.03 -1.75 3.69", "Si -1.52 0.93 3.70", "Si 1.57 0.93 3.70"], "highest_saddle": ["Co 0.00 0.00 0.00", "C -0.17 -0.66 -1.79", "C 1.70 0.37 0.79", "Si -0.32 -0.84 1.76", "C -1.76 0.23 0.91", "Si 1.69 0.36 -1.12", "Si -1.76 0.27 -1.17", "Si -0.13 -2.41 -1.05", "C -0.14 -2.49 0.90", "Si 1.48 2.05 1.48", "C -0.10 2.88 0.85", "Si -1.66 2.02 1.50", "Si -0.10 2.89 -1.05", "C 1.48 2.10 -1.73", "C -1.68 2.06 -1.71", "Si 3.03 -0.63 1.48", "C 3.06 -0.67 -1.73", "C -0.12 -0.67 3.53", "Si -3.24 -0.66 1.49", "Si -0.10 -0.63 -3.60", "C -3.25 -0.66 -1.70", "Si 1.44 -3.32 1.49", "C 2.97 -2.42 0.85", "C 1.43 -3.29 -1.66", "Si 2.98 -2.42 -1.04", "Si -1.68 -3.35 1.49", "C -1.66 -3.31 -1.67", "C -3.20 -2.44 0.86", "Si -3.20 -2.43 -1.04", "C 1.43 2.02 3.38", "Si -0.11 1.15 4.03", "C -1.65 2.02 3.38", "C 3.00 2.96 0.86", "Si 3.00 2.95 -1.04", "C -0.10 1.15 -4.20", "Si 1.44 2.05 -3.60", "C -3.19 2.91 0.85", "Si -1.65 2.04 -3.59", "Si -3.20 2.93 -1.04"]}, "warnings_in_any_run_including_those_set_aside": {"cutoff_below_recommended": "The cutoff of 420 eV is below the recommended 500 eV.", "changed_orbitals": "An atom's p, d or f electrons moved to other orbitals or atoms between two SCF runs.", "lost_moment": "An atom or the cell lost its initial magnetic moment.", "changed_spin": "The magnetic moment of an atom or the cell changed by 0.1 Bohr magnetons between two SCF runs.", "neb_electronic_states": "The barrier may be based on energies from two different electronic states.", "neb_end_point": "The last end point is at least 0.010 eV higher than another geometry on the same side of the energy maximum, so the barrier from this end point is underestimated."}, "run_times": ["a first look at one charge, with several r²SCAN relaxations side by side, in our DFT code (97 atoms): 286 s on 16 vCPUs (AMD EPYC).", "a stretch of the search, which is many r²SCAN relaxations and elastic bands, in our DFT code, 4 runs (97 atoms): 343 to 8,032 s each on 16 vCPUs (AMD EPYC).", "a stretch of the search, which is many r²SCAN relaxations and elastic bands, in our DFT code, 4 runs (97 to 401 atoms): 2,107 to 6,565 s each on 32 vCPUs (AMD EPYC).", "r²SCAN single point, in our DFT code, 2 runs (97 atoms): 17 to 19 s each on 16 vCPUs (AMD EPYC).", "r²SCAN single point, at the higher cutoff and on the finer mesh, in our DFT code, 2 runs (401 atoms): 687 to 857 s each on 16 vCPUs (AMD EPYC).", "relaxations in r²SCAN and then in HSE06, in our DFT code (97 atoms): 362 s on 16 vCPUs (AMD EPYC).", "elastic bands in r²SCAN and then in HSE06, with their ends' relaxations, in our DFT code (97 atoms): 1,340 s on 16 vCPUs (AMD EPYC).", "HSE06 single point, in our DFT code (97 atoms): 128 s on 16 vCPUs (AMD EPYC)."]}